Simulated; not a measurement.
{"formula": "Y2Pd4CuAs3", "space_group": "P-4m2", "property": "relaxed structure and formation energy", "method": {"name": "r²SCAN", "program": "dft", "known_error": "On compounds other than oxides and halides in our tests, it missed measured formation enthalpies by 0.06 eV per atom and volumes by 1.6% on average. Its competing phases and elements may have used any of our builds. Put on one zero, their energies agreed within 0.13 meV per atom in nine of ten, but about one magnetic run in fifty ended in another state."}, "notes": ["The hull is built from a list of measured and predicted phases of these elements, in the same method. Most of those were relaxed by a learned potential and then loosely by DFT, which in a few left the potential's cell as it was.", "In our tests the cohesive energies of 22 transition metals missed by 0.4 eV per atom on average, and a compound carries its elements' errors in proportion.", "The states at the Fermi level are averaged over about 0.1 eV.", "A label such as Pd1 counts that element's sites, in the structure's order.", "Our list of phases has no other structure of this formula, so none was compared."], "values": {"formation_energy_eV_per_atom": -0.821, "energy_above_hull_meV_per_atom": 91, "cohesive_energy_eV_per_atom": 4.54, "band_gap_eV": 0.0, "states_at_fermi_level_per_eV_per_atom": 0.41, "unenhanced_sommerfeld_coefficient_mJ_per_K2_per_mol_of_atoms": 0.96, "density_g_per_cm3": 8.2, "volume_Å3_per_atom": 18.05, "magnetic_order": "none", "dimensions_of_bonding": 3, "is_polar": false, "nearest_neighbours_Å": {"Pd–As": 2.38, "Pd–Cu": 2.48, "Y–As": 3.14}, "neighbours": {"Y": "6 As (4 at 3.14 and 2 at 3.37 Å), 8 Pd (4 at 3.24 and 4 at 3.28 Å) and 2 Cu at 3.37 Å [YAs₆ trigonal prism; 1 more As at 3.97 Å]", "Pd1 and Pd2": "4 As at 2.55 Å, 4 Pd at 2.96 Å and 4 Y at 3.28 Å [PdAs₄ tetrahedron]", "Pd3": "3 As (1 at 2.38 and 2 at 2.48 Å), 2 Cu at 2.48 Å and 4 Y at 3.24 Å", "Cu": "4 Pd at 2.48 Å, 4 As at 2.96 Å and 4 Y at 3.37 Å", "As1": "4 Pd at 2.48 Å, 4 Cu at 2.96 Å and 4 Y at 3.37 Å", "As2": "5 Pd (1 at 2.38 and 4 at 2.55 Å) and 4 Y at 3.14 Å"}, "lowest_mixture_of_other_formulas": [{"formula": "Y3Pd7As4", "space_group": "C2/m", "share_of_atoms": 0.363, "formation_energy_eV_per_atom": -0.984, "structure_is_from": "Alexandria"}, {"formula": "Pd5As2", "space_group": "P6_3", "share_of_atoms": 0.259, "formation_energy_eV_per_atom": -0.376, "structure_is_by_analogy": true}, {"formula": "YAs", "space_group": "Fm-3m", "share_of_atoms": 0.244, "formation_energy_eV_per_atom": -1.816, "structure_is_from": "the Materials Project"}, {"formula": "PdCu3", "space_group": "P4/mmm", "share_of_atoms": 0.133, "formation_energy_eV_per_atom": -0.102, "structure_is_from": "the Materials Project"}], "energy_above_that_mixture_meV_per_atom": 91}, "structure": {"cell": {"a": 4.182, "c": 10.325}, "sites": [["Y", "2g", 0, 0.5, 0.2443], ["Pd", "1a", 0, 0, 0], ["Pd", "1b", 0.5, 0.5, 0], ["Pd", "2g", 0, 0.5, 0.6285], ["Cu", "1c", 0.5, 0.5, 0.5], ["As", "1d", 0, 0, 0.5], ["As", "2g", 0, 0.5, 0.8594]], "relaxed_in": "r²SCAN", "before_relaxation": {"source": "a guess, made by putting other elements into a known structure and scaling its cell", "space_group": "P-4m2", "cell": {"a": 4.297, "c": 9.801}, "sites": [["Y", "2g", 0, 0.5, 0.2487], ["Pd", "1a", 0, 0, 0], ["Pd", "1b", 0.5, 0.5, 0], ["Pd", "2g", 0, 0.5, 0.6177], ["Cu", "1c", 0.5, 0.5, 0.5], ["As", "1d", 0, 0, 0.5], ["As", "2g", 0, 0.5, 0.8685]]}}, "notes_on_the_results": {"notes": ["DFT reaches this structure both by itself and after a learned potential has taken the relaxation's first steps. No distortion of lower symmetry was looked for, except any that an order of spins or orbitals brings, so the crystal may be unstable against one.", "Through its 6 As, Y shares faces with 2 Y, edges with 2 Y, 9 Pd and 2 Cu, and corners with 8 Y (Y–As–Y 128 to 140°), 10 Pd and 4 Cu. Through their 4 As, Pd1 and Pd2 each share edges with 4 Y and 4 Pd, and corners with 8 Y and 8 Pd (Pd–As–Pd 110 to 125°). Through its 3 As, Pd3 shares edges with 5 Y and 2 Cu, and corners with 2 Y, 10 Pd (Pd–As–Pd 107 to 125°) and 4 Cu. Through its 4 As, Cu shares edges with 4 Y, 4 Pd and 4 Cu, and corners with 8 Y, 8 Pd and 4 Cu (Cu–As–Cu 180°).", "The formation energy is relative to hcp Y (ferromagnetic in r²SCAN, unlike the real metal; the moments lower that metal by about 40 meV per Y atom), fcc Pd (ferromagnetic in r²SCAN, unlike the real metal; the moments lower that metal by about 10 meV per Pd atom), fcc Cu and black As (not its usual form).", "No lower state came from starting with parallel or opposed spins."]}, "run_times": {"relaxation_and_ground_state": ["The learned potential PET-MAD, first guess at the structure, which DFT may not use (10 atoms): 13 s on 4 vCPUs (AMD EPYC).", "r²SCAN single point, 12 runs (10 atoms): from 13 s (196 k-points, light settings) to 31 s (196 k-points, spin-polarised, light settings) on 4 vCPUs, summing to 4.3 min.", "r²SCAN single point, 2 runs (20 atoms, spin-polarised, light settings): 26 s (98 k-points) and 30 s (108 k-points) on 16 vCPUs (AMD EPYC).", "r²SCAN relaxation (10 atoms, 256 k-points, 6 steps): 16 s on 16 vCPUs (AMD EPYC).", "r²SCAN relaxation (10 atoms, 100 k-points, 5 steps): 21 s on 4 vCPUs (Intel Xeon).", "r²SCAN single point with band energies (10 atoms, 256 k-points, bands at 126 k-points): 12 s on 16 vCPUs (AMD EPYC).", "Together these used 42 vCPU-minutes."]}}